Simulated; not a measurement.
{"formula": "La2Rh6As3", "space_group": "P-62m", "property": "orbital make-up of the electronic states", "method": {"name": "r²SCAN, with Löwdin's projections of the states", "program": "our DFT code", "known_error": "In our tests on 61 crystals, our DFT code and VASP agreed within 0.05 eV on a centre and 1 point on a share nine times in ten, but another choice of orbitals often changes a share by 10 to 60% of itself, and typically moves a centre by 0.1 eV, or by 0.3 for an early metal's d and 0.7 for a metal's p."}, "notes": ["Our DFT code projects the states on free atoms' orbitals, made orthogonal by Löwdin's method, and our own script averages over energy, so counts and shares are approximate.", "A shell's centre is the mean energy of the middle 80% of its filled states, over all its element's atoms, and its marks are the means around their 10% and 90% points. Its count includes its share of the bonds, so a formally empty shell has one too.", "Energies are from the Fermi level, and states are counted down to −12 eV, or −17 for La 5d, As 4s and As 4p. A shell may have gaps between its marks, so its centre is a mean and needn't be a level. Weight in a distant band can pull a mark far out, and the centre too.", "Densities of states are of both spins, and are converged to about 5%, except beside narrow peaks and in dips. Those at the Fermi level are averaged over about 0.1 eV, so beside a steep edge they take in its tail.", "The rest of the states lies in shells that aren't named, such as most elements' outer s, or in no orbital, as between the atoms. Most metals' empty p shells aren't projected on, so their neighbours' counts and shares take in part of that weight.", "The d shell of La is wide enough to take in part of the neighbours' states, so its weight in the filled states and at the Fermi level can be too high.", "The f shell of La is empty in the free atom, so its count is mixed in from other states, and its weight in the filled states and at the Fermi level depends much on the projection."], "caution": "The crystal's structure or ground state is in some doubt; see the notes after the results.", "values": {"filled_shells": {"La 5d": {"electrons_per_atom": 2.1, "centre_eV": -3.07, "lower_mark_eV": null, "upper_mark_eV": -0.7}, "La 4f": {"electrons_per_atom": 0.2, "centre_eV": -1.99, "lower_mark_eV": -4.6, "upper_mark_eV": -0.5}, "Rh 4d": {"electrons_per_atom": 8.3, "centre_eV": -2.55, "lower_mark_eV": -4.7, "upper_mark_eV": -0.8}, "As 4s": {"electrons_per_atom": 1.5, "centre_eV": -12.02, "lower_mark_eV": -12.4, "upper_mark_eV": -8.5}, "As 4p": {"electrons_per_atom": 3.5, "centre_eV": -4.39, "lower_mark_eV": -5.9, "upper_mark_eV": -1.4}}, "states_at_the_fermi_level_per_eV_per_atom": 0.62, "mean_states_per_eV_per_atom_in_ranges_from_the_fermi_level": {"−1.5 to 0 eV": 1.01, "−0.3 to 0 eV": 0.38, "0 to 0.3 eV": 0.69, "0 to 1.5 eV": 0.55}, "shares_at_the_fermi_level_percent": {"Rh 4d": 79, "As 4p": 10, "La 5d": 5, "As 4s": 1, "La 4f": 1, "the rest": 3}, "states_at_the_fermi_level_per_eV_per_atom_of_its_element": {"La 5d": 0.18, "La 4f": 0.036, "Rh 4d": 0.9, "As 4s": 0.025, "As 4p": 0.24}}, "structure": {"cell": {"a": 7.186, "c": 4.454}, "sites": [["La", "2c", "1/3", "2/3", 0], ["Rh", "3f", 0.2167, 0, 0], ["Rh", "3g", 0.7301, 0, 0.5], ["As", "3g", 0.3818, 0, 0.5]], "relaxed_in": "r²SCAN", "starting_structure": "a calculated one from the Alexandria database"}, "ground_state": {"method": "r²SCAN", "program": "our DFT code", "energy_above_hull_meV_per_atom": 70, "magnetic_order": "ferromagnetic", "kind_of_order_is_decided_in_this_method": false}, "notes_on_the_results": {"notes": ["Part of La 5d lies far down, among the s bands, which pull its lower mark down to −8.4 eV, so that isn't given as a value.", "Within 1.5 eV of the Fermi level the density of states, per eV and atom and averaged over about 0.1 eV, is highest (1.59) at −1.20 eV. Within 1.5 eV of the Fermi level it is lowest (0.28) at −0.20 eV.", "The remaining notes are on the crystal's structure and ground state.", "The magnetic order is undecided, since the lowest states are too close to rank with confidence. DFT often gives a metal weak moments that the real one lacks, so this one's may not be real."]}, "run_times": {"this_property": ["Our DFT code, r²SCAN single point with density of states, 2 runs (11 atoms, 1,815-point k-mesh for the density of states, spin-polarised): 84 s (972 k-points) and 2.2 min (288 k-points) on 16 vCPUs."]}}